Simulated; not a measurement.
{"formula": "SrMo2O4(AsO4)2", "space_group": "P2_1/c", "property": "phonon spectrum", "method": {"name": "harmonic phonons by finite displacements in r²SCAN", "program": "The DFT code for the forces and phonopy 4.13 for the interpolation, with our own scripts for the force constants and sums", "known_error": "In our tests of r²SCAN on insulators without moments, the highest optical frequency at Γ, without any longitudinal shift, was typically 1.3% from the measured one (91 crystals) and the entropy at 298 K 1.2% (62), with nine in ten within about 6 and 4%, but one soft polar mode was 30% too low."}, "notes": ["The force constants are from frozen waves at 8 distinct wavevectors, on a superlattice that is at least 13 Å across.", "The LO–TO splitting is from Born charges and ε∞ found by perturbation theory with r²SCAN.", "The sums over the modes are given whether or not the crystal survives to each temperature, and leave out anharmonicity and thermal expansion.", "An instability between the calculated wavevectors could be missed, as could a weak one to a uniform strain.", "The Debye temperature is that of a Debye spectrum with the same mean frequency, and can lie far from the usual one, which rests on the sound waves.", "The dispersion's lines are in the reciprocal axes of the conventional cell, and run from Γ up to the wave that doubles the primitive cell. A point with * is interpolated, which is least sure for the lowest branches, and can make a real mode imaginary. At ζ = 0 the longitudinal modes have their shift for that direction. Only the lowest and the highest modes are listed, and … stands for the rest.", "Wavevectors q are in the reciprocal axes of the conventional cell.", "The remaining notes are on the crystal's structure and ground state.", "In a wide-gap oxide of Ti, V, Nb, Ta, Mo or W, the gap in r²SCAN is typically 0 to 15% below the measured edge of absorption, by our tests."], "values": {"has_imaginary_modes": false, "highest_frequency_cm-1": 1001, "optical_frequencies_at_gamma_cm-1": [56, 60, 66, 74, 79, 80, 89, 94, 97, 105, 114, 126, 127, 132, 135, 139, 146, 146, 152, 154, 156, 159, 164, 169, 174, 179, 184, 189, 199, 206, 208, 209, 227, 229, 231, 232, 240, 255, 263, 267, 269, 278, 281, 284, 291, 298, 318, 323, 339, 370, 371, 374, 381, 386, 388, 391, 392, 396, 396, 405, 416, 425, 426, 429, 433, 436, 448, 451, 451, 458, 462, 495, 507, 511, 523, 768, 768, 769, 770, 772, 772, 790, 803, 808, 833, 845, 849, 869, 874, 874, 875, 913, 915, 920, 939, 971, 980, 982, 1000], "frequencies_at_zone_boundary_cm-1": {"q = (0, 0, 1/2)": [38, 38, 41, 41, 65, 65, 69, 69, 85, 85, 98, 98, 108, 108, 121, 121, 134, 134, 145, 145, 150, 150, 157, 157, 164, 164, 178, 178, 184, 184, 199, 199, 205, 205, 208, 208, 231, 231, 255, 255, 258, 258, 271, 271, 281, 281, 285, 285, 312, 312, 333, 333, 372, 372, 376, 376, 388, 388, 392, 392, 400, 400, 416, 416, 428, 428, 431, 431, 442, 442, 453, 453, 460, 460, 498, 498, 523, 523, 768, 768, 770, 770, 772, 772, 797, 797, 839, 839, 853, 853, 870, 870, 877, 877, 917, 917, 945, 945, 976, 976, 1001, 1001], "q = (0, 1/2, 0)": [45, 45, 59, 59, 64, 64, 81, 81, 94, 94, 97, 97, 107, 107, 118, 118, 128, 128, 145, 145, 151, 151, 161, 161, 166, 166, 170, 170, 182, 182, 189, 189, 200, 200, 211, 211, 231, 231, 243, 243, 256, 256, 263, 263, 287, 287, 293, 293, 300, 300, 327, 327, 368, 368, 376, 376, 386, 386, 389, 389, 397, 397, 419, 419, 430, 430, 432, 432, 443, 443, 458, 458, 463, 463, 505, 505, 527, 527, 770, 770, 771, 771, 783, 783, 802, 802, 821, 821, 843, 843, 872, 872, 880, 880, 921, 921, 931, 931, 978, 978, 995, 995], "q = (1/2, 0, 0)": [50, 53, 57, 66, 78, 84, 85, 89, 92, 95, 100, 103, 114, 118, 119, 128, 129, 130, 137, 148, 149, 161, 162, 166, 166, 168, 172, 177, 180, 192, 198, 204, 204, 214, 221, 225, 227, 228, 236, 255, 256, 258, 291, 297, 301, 308, 310, 317, 322, 328, 340, 341, 341, 356, 357, 372, 373, 378, 381, 390, 392, 400, 420, 424, 429, 431, 434, 437, 446, 446, 449, 466, 466, 467, 511, 513, 517, 540, 764, 766, 768, 770, 796, 798, 807, 808, 856, 857, 860, 860, 870, 874, 874, 914, 914, 926, 931, 934, 978, 981, 985, 994], "q = (1/2, 0, 1/2)": [50, 50, 66, 66, 76, 76, 85, 85, 95, 95, 101, 101, 115, 115, 126, 126, 136, 136, 145, 145, 155, 155, 159, 159, 168, 168, 176, 176, 192, 192, 200, 200, 204, 204, 211, 211, 237, 237, 241, 241, 262, 262, 293, 293, 306, 306, 311, 311, 325, 325, 339, 339, 349, 349, 368, 368, 378, 378, 383, 383, 391, 391, 425, 425, 427, 427, 435, 435, 446, 446, 456, 456, 471, 471, 510, 510, 530, 530, 766, 766, 768, 768, 799, 799, 802, 802, 859, 859, 861, 861, 867, 867, 891, 891, 921, 921, 935, 935, 983, 983, 989, 989], "q = (0, 1/2, 1/2)": [52, 52, 58, 58, 66, 66, 68, 68, 90, 90, 107, 107, 112, 112, 114, 114, 124, 124, 151, 151, 153, 153, 158, 158, 158, 158, 177, 177, 189, 189, 194, 194, 200, 200, 216, 216, 227, 227, 232, 232, 253, 253, 267, 267, 282, 282, 296, 296, 301, 301, 329, 329, 369, 369, 378, 378, 381, 381, 392, 392, 397, 397, 418, 418, 430, 430, 433, 433, 441, 441, 457, 457, 466, 466, 507, 507, 522, 522, 770, 770, 771, 771, 789, 789, 790, 790, 831, 831, 840, 840, 872, 872, 878, 878, 924, 924, 931, 931, 979, 979, 995, 995], "q = (1/2, 1/2, 1/2)": [56, 56, 62, 62, 81, 81, 82, 82, 94, 94, 105, 105, 120, 120, 129, 129, 129, 129, 146, 146, 148, 148, 166, 166, 171, 171, 177, 177, 184, 184, 200, 200, 204, 204, 216, 216, 224, 224, 248, 248, 258, 258, 293, 293, 304, 304, 316, 316, 332, 332, 336, 336, 348, 348, 360, 360, 368, 368, 383, 383, 386, 386, 426, 426, 426, 426, 436, 436, 437, 437, 470, 470, 475, 475, 512, 512, 527, 527, 764, 764, 766, 766, 803, 803, 804, 804, 849, 849, 854, 854, 875, 875, 887, 887, 924, 924, 931, 931, 984, 984, 988, 988], "q = (1/2, 1/2, 0)": [57, 57, 60, 60, 68, 68, 85, 85, 101, 101, 108, 108, 120, 120, 128, 128, 130, 130, 135, 135, 159, 159, 164, 164, 174, 174, 175, 175, 183, 183, 196, 196, 204, 204, 209, 209, 231, 231, 247, 247, 262, 262, 295, 295, 299, 299, 322, 322, 329, 329, 334, 334, 348, 348, 360, 360, 374, 374, 379, 379, 389, 389, 418, 418, 430, 430, 435, 435, 443, 443, 470, 470, 473, 473, 510, 510, 528, 528, 763, 763, 768, 768, 801, 801, 807, 807, 846, 846, 854, 854, 874, 874, 892, 892, 921, 921, 933, 933, 980, 980, 990, 990]}, "dispersion_cm-1": {"(ζ, 0, 0)": {"ζ = 0": [0, 0, 0, 56, 60, 66, 74, 79, 81, 89, 94, 97, 105, 114, 126, 127, 132, "…", 939, 971, 980, 983, 1000], "ζ = 1/4*": [28, 34, 54, 64, 74, 79, 82, 87, 95, 97, 100, 110, 111, 117, 121, "…", 937, 975, 982, 982, 997], "ζ = 1/2": [50, 53, 57, 67, 78, 84, 85, 89, 92, 95, 100, 103, 114, 118, 119, "…", 934, 978, 981, 985, 994]}, "(0, ζ, 0)": {"ζ = 0": [0, 0, 0, 58, 60, 74, 74, 79, 80, 92, 94, 97, 114, 122, 126, 129, 132, "…", 939, 971, 982, 993, 1000], "ζ = 1/4*": [27, 32, 48, 56, 65, 67, 76, 81, 84, 89, 93, 99, 111, 115, 120, "…", 936, 974, 981, 993, 999], "ζ = 1/2": [45, 45, 59, 59, 64, 64, 81, 81, 94, 94, 97, 97, 107, 107, 118, 118, 128, 128, 145, 145, 151, 151, 161, 161, 166, 166, 170, 170, 182, 182, "…", 880, 880, 921, 921, 931, 931, 978, 978, 995, 995]}, "(0, 0, ζ)": {"ζ = 0": [0, 0, 0, 56, 60, 66, 74, 79, 86, 89, 94, 102, 105, 114, 126, 127, 132, "…", 951, 971, 980, 1000, 1001], "ζ = 1/4*": [20, 22, 37, 54, 54, 64, 71, 78, 87, 89, 95, 105, 105, 112, 115, "…", 949, 973, 979, 1000, 1001], "ζ = 1/2": [38, 38, 41, 41, 65, 65, 69, 69, 85, 85, 98, 98, 108, 108, 121, 121, 134, 134, 145, 145, 150, 150, 157, 157, 164, 164, 178, 178, 184, 184, "…", 877, 877, 917, 917, 945, 945, 976, 976, 1001, 1001]}}, "density_of_states": {"bin_width_cm-1": 100, "percent_of_modes": [10, 21, 14, 15, 12, 4, 0, 6, 9, 8, 0]}, "mean_frequency_cm-1": 405, "mean_frequency_by_element_cm-1": {"Sr": 96, "Mo": 273, "As": 330, "O": 465}, "debye_temperature_of_the_mean_frequency_K": 777, "widest_gap_cm-1": 223, "branch_groups": [{"branches": 74, "range_cm-1": [0, 485], "kinetic_energy_percent": {"O": 65, "Mo": 14, "As": 13}}, {"branches": 4, "range_cm-1": [495, 540], "kinetic_energy_percent": {"O": 80, "As": 13}}, {"branches": 20, "range_cm-1": [763, 952], "kinetic_energy_percent": {"O": 86}}, {"branches": 4, "range_cm-1": [971, 1001], "kinetic_energy_percent": {"O": 90}}], "zero_point_energy_meV_per_atom": 75.3, "vibrational_free_energy_meV_per_atom": {"50 K": 75, "100 K": 73, "200 K": 63, "298 K": 46, "600 K": -40, "1000 K": -208}, "vibrational_entropy_J_per_K_mol_atoms": {"50 K": 1.7, "100 K": 5.6, "200 K": 13.4, "298 K": 19.9, "600 K": 34.2, "1000 K": 46.1}, "isochoric_heat_capacity_J_per_K_mol_atoms": {"50 K": 3.4, "100 K": 8.2, "200 K": 14.4, "298 K": 18.0, "600 K": 22.4, "1000 K": 23.9}, "isochoric_specific_heat_at_298_K_J_per_g_K": 0.491, "mean_on_site_force_constant_N_per_m": {"Sr": 64, "Mo": 769, "As": 762, "O": 279}, "rms_displacement_along_one_axis_at_298_K_Å": {"Sr": 0.13, "Mo": 0.082, "As": 0.08, "O": 0.107}, "rms_displacement_along_one_axis_at_0_K_Å": {"Sr": 0.05, "Mo": 0.035, "As": 0.035, "O": 0.061}, "rms_displacement_by_axis_at_298_K_Å": {"Sr": {"a": 0.127, "b": 0.142, "c": 0.119}, "Mo": {"a": 0.072, "b": 0.087, "c": 0.087}, "As": {"a": 0.066, "b": 0.089, "c": 0.081}, "O": {"a": 0.106, "b": 0.106, "c": 0.109}}}, "structure": {"cell": {"a": 6.581, "b": 6.876, "c": 10.543, "beta": 91.63}, "sites": [["Sr", "2a", 0, 0, 0], ["Mo", "4e", 0.2517, 0.0454, 0.6647], ["As", "4e", 0.2428, 0.041, 0.3454], ["O", "4e", 0.0477, 0.6198, 0.8405], ["O", "4e", 0.2125, 0.6787, 0.0963], ["O", "4e", 0.2243, 0.185, 0.4728], ["O", "4e", 0.2432, 0.1474, 0.2016], ["O", "4e", 0.2575, 0.5102, 0.3222], ["O", "4e", 0.4615, 0.5899, 0.8603]], "relaxed_in": "r²SCAN", "starting_structure": "a calculated one from the Materials Project"}, "ground_state": {"method": "r²SCAN", "program": "dft", "energy_above_hull_meV_per_atom": 23, "magnetic_order": "none"}, "notes_on_the_results": {"notes": ["The optical frequencies at Γ are without the shift of the longitudinal modes, which takes none above the highest.", "The zone's boundary is listed only where a wave doubles the cell. The softest mode there has 27% of its kinetic energy on O, 26% on Mo, 26% on Sr and 21% on As, and moves the atoms mostly along b. Sr moves furthest."]}, "run_times": {"this_property": ["r²SCAN single point, 241 runs: from 13 s (34 atoms, 32 k-points) to 1.9 min (68 atoms, 16 k-points) on 16 vCPUs, summing to 2.3 h.", "r²SCAN DFPT permittivity and Born charges with their ground state (34 atoms, 24 k-points, further k-points of its own for the field's response): 50 s on 16 vCPUs (AMD EPYC).", "phonopy, phonon spectrum and thermal properties from given force constants (34 atoms): 24 s on 4 vCPUs (Intel Xeon).", "phonopy, phonon density of states from given force constants (34 atoms): 4 s on 4 vCPUs (Intel Xeon).", "phonopy, phonon dispersion from given force constants (34 atoms): 2 s on 4 vCPUs (Intel Xeon).", "Together these used 37 vCPU-hours."]}}